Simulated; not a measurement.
{"title": "A matched pair for the selective deposition of W: W(CO)₆, with aniline as the inhibitor, on W(110) and on SiO₂", "precursor": "W(CO)₆ [hexacarbonyltungsten]", "inhibitor": "aniline", "co-reactant": "H₂ [hydrogen]", "series": ["Selective deposition: each precursor, after aniline, on two surfaces. The first is bare W(110), and the second is amorphous SiO₂ with 4.1 OH per nm²"], "method": "Plane-wave PAW DFT, on periodic slabs. Learned potentials quenched any glass and proposed the poses and paths, and r²SCAN+rVV10 refined the lowest, so it gives the structures, bond lengths and charges. The other functionals' energies are single points on those structures, with hybrids only where the slab has a gap. A lower pose or path may exist, and only a few sorts of first reaction were searched. On a layer those were up to three sorts at what is left of the surface, and one attack on the inhibitor.", "known_errors": "Such calculations failed our test of whether they predict a measured selectivity. A kinetic rule, which we fixed beforehand, turned their energies into a call of growth on one surface, on the other, or with no selectivity. It was right for 22 of 50 published cases (44%), where always saying “no selectivity” is right for 25. Of the 25 selective cases it got 6 and had 3 backwards, and it called 9 of the other 25 selective. Where all the functionals agreed it was right for 19 of 38. On 24 further cases it got 11, as does that same guess. This tests the slabs, the energies and that rule together, and says nothing of any one energy's accuracy. The simpler comparisons of rates that are given here weren't tested themselves, and neither they nor the methods' agreement should be read as a forecast of whether or where a film grows. Each surface is one small, ideal patch, which is taken to stay as it is. A rate is that of the most reactive site that was found, however scarce, so a face with few such sites can seem as reactive as one with many. Steps, grain boundaries, dirt, later reactions, the precursor's decomposition in the gas and the growth of nuclei are left out, so a ratio of first steps' rates isn't a film's selectivity. This method's transition states missed our check against measurements: r²SCAN+rVV10 put 18 of 19, mostly of small molecules on silicon and metals, lower against the gas than experiments do, and was off by 0.38 eV on average (76% of their mean size, or 3.7 decades in a rate at 250 °C), and rev-vdW-DF2 by 0.30 eV (59%). A second check judged r²SCAN+rVV10's mean errors by pass marks that we fixed beforehand. Its measurements are mostly of small molecules, and its desorptions mostly of weakly bound ones, near 200 K. The 55 free-energy barriers to desorption from metals were 22% off, mostly too high, which passes, but is no better than guessing one value for all (rev-vdW-DF2 was 30% off, mostly too low, and misses). Without Au and Ag r²SCAN+rVV10's error is 32%, which would miss. The 31 on bare oxides and graphite were 18% off, which passes (rev-vdW-DF2 was 29% off, and misses). The 20 prefactors of desorption were 1.5 decades off, mostly too high, which only just passes, but is no better than guessing one value for all. The 16 free-energy barriers to a first reaction on metals were 26% off, mostly too low, which misses (rev-vdW-DF2 was 26% off, mostly too low, and misses). The 14 free-energy barriers to a layer's decomposition on metals were 51% off, mostly too high, which misses, and is no better than guessing one value for all (rev-vdW-DF2 was 50% off, and misses). The worst was four times too high, in a perfect layer that left its fragments no free site, and 3 more layers gave no value. The 10 chances that a precursor reacts at a collision were 4.2 decades off, too high in 8, which misses, and is no better than guessing one value for all (rev-vdW-DF2 was 4.0 decades off, too high in 8, and misses). About half of those references are our estimates from the dose that saturates a face, whereas the calculation is for its best site. The 12 chances that H₂ or CH₄ reacts at a collision with a metal were 1.6 decades off, too high in 12, which passes (rev-vdW-DF2 was 1.0 decades off, too high in 10, and passes). The 43 full layers' densities were 27% off, which misses. On metals the outcome was right for 42 of 43 molecules that react on heating, and 18 of 27 that leave whole, which misses. Another 5 of its slowest cases hadn't ended. No rate was checked for a precursor of Mo, Ru or Hf, on a native oxide, or for any precursor on a layer. The SiO₂ slab isn't in its lowest form. The values here count from the slab as it was prepared, unless they say otherwise.", "definitions": "Energies are electronic ones, in eV, with no zero-point term. A binding energy, a top and a reaction energy count from the surface and the molecule apart, and are negative where they lie lower. A reaction's top is its highest saddle, or what stands in for one, and its products may lie higher still. Its barrier is that top above the whole molecule's bound state, as it's given. No barrier was searched between that state and the gas or a path's start, so the desorption barrier is taken as the binding's size. A reaction's values are those of the site where its path was followed, and its product may lie lower at another. A table of the fastest reaction's rates takes each method's own fastest at each temperature. But on a layer each reaction's way in from the gas was followed too, and gives the top where it's the harder step. A layer's loss counts from the intact layer, with any co-reactant apart. It's that of one of the better-held molecules, so a weaker one may go sooner, and the last ones later. A method that has no value for it is given r²SCAN+rVV10's in the fates. Those and the uptakes are a freshly dosed layer's, before any co-reactant. A star marks what is bound to the surface, and ·H a molecule or ligand that has taken up a hydrogen.", "rates": {"about": "Rates are by transition-state theory, from each named method's energies on r²SCAN+rVV10's structures, with a value for each temperature. The spread is the range of the methods' logarithms. rev-vdW-DF2 and optB88-vdW are close kin, so their agreement shows little. Gases are ideal, with their translation, rigid rotation, symmetry number and spin. Calculated vibrations are r²SCAN+rVV10's harmonic ones, of the whole molecule and of the surface's light atoms that it engages. A small imaginary one counts as real, and any under 50 cm⁻¹ is raised to that. Estimated vibrations come from a rule of ours, which turns a gas's rigid motions into soft vibrations and is fitted to calculated ones, so their prefactors are only typical ones. On 919 calculated states, most of them outside that fit, it misses the free energy's thermal part by 12% on average (about 13-fold in a rate at 280 °C), and by far more with bulky ligands, so it's shifted to match a like calculated state where there is one. For a bulky precursor that is bonded or reacting on an insulator's layer, that shift instead comes from fits of ours to how tightly its structure is held, made on about 4,000 calculated states. With each face left out in turn, they miss those states' thermal part by 5% on average (about threefold in a rate at 250 °C). They're less sure in the most crowded states, and at a top that is no saddle. On a conductor's layer the same fits are used, and are less sure, since they were made on insulators. They're corrected there by half of their mean miss on the clean face, for that precursor or else for others. Every site is taken to cover 0.2 nm², to match the calculated one, to ignore its neighbours and to trap each molecule that strikes it while it's empty. Desorption follows from that by detailed balance. “At once” marks a constant over kT/h, about 10¹³ s⁻¹, where this theory fails and no spread is given. A reaction's rate is how fast an unreacted site is converted for good, if that were its only reaction. A product can fall back until its by-product leaves, or until a further step uses it up, which is assumed to take a second. Only the time that a site spends unreacted is counted, so a rate can exceed that step's. A layer's group that leaves as a molecule counts as lost only once it's in the gas. An H atom that splits off an arriving molecule on a metal is assumed not to return. The rate includes the wait for a molecule, so it can't exceed the collisions, and methods that all reach that limit may still differ on the barrier. Tunnelling, other conformers and a weakly bound molecule's free gliding are left out, so the spread isn't the whole error. These are single steps on an ideal face, and not rates of growth.", "celsius": [150, 250, 350], "pressures_Pa": {"precursor": 10, "inhibitor": 100, "co-reactant": 100}}, "surfaces": {"W(110)": {"is": "bare W(110)", "work_function_eV": {"r²SCAN+rVV10": 4.99}}, "SiO₂": {"is": "amorphous SiO₂ with 4.1 OH per nm²", "note": "This is one patch of 1.5 nm² of one glass, whose sites differ from each other and from other patches'. It has strained small rings, and hollows about 5 Å deep.", "slab's_band_edges_from_the_vacuum_eV": {"r²SCAN+rVV10": {"highest_filled": -8.15, "lowest_empty": -1.93}, "HSE06-D3(BJ)": {"highest_filled": -9.09, "lowest_empty": -1.75}}}}, "precursor_on_the_clean_surfaces": {"W(110)": {"cell": "1.13 nm², 64 atoms before the gas, 3×3 k-points and 540 eV", "doubts": ["Some of these results are doubtful; see the notes after them."], "whole_molecule": {"held_by": "9 bonds between its C and the face's W, 4 bonds between its W and the face's W and 5 bonds between its O and the face's W", "shortest_distances_Å": {"its C to the face's W": 2.02, "its W to the face's W": 2.71, "its O to the face's W": 2.1}, "its_most_stretched_bond": "W–C, by 26%", "bader_charge_of_the_bound_molecule_e": -3.45, "binding_energy_eV": {"r²SCAN+rVV10": -5.54, "rev-vdW-DF2": -4.77, "optB88-vdW": -4.42, "spread": "1.12 eV (20%)"}, "vibrations": "calculated", "desorption": {"log10_prefactor_per_second_at_250_C": 19.9, "log10_rate_constant_per_second": {"r²SCAN+rVV10": [-46.7, -33.9, -25.3], "rev-vdW-DF2": [-37.5, -26.5, -19.1], "optB88-vdW": [-33.3, -23.1, -16.2], "spread": [13.4, 10.8, 9.1]}}}, "fastest_reaction_by_r²SCAN+rVV10_at_250_C": {"equation": "W(CO)₆ → W(CO)₅* + CO*", "doubts": ["Some of these results are doubtful; see the notes after them."], "sort": "scission of its W–CO bond", "lengths_at_its_top_Å": {"W–C, parting": 2.61}, "bader_charge_of_the_gas's_atoms_at_its_end_e": -3.91, "vibrations": "calculated", "log10_prefactor_per_second_at_250_C": 12.1, "notes_on_the_results": {"doubts": ["Another proposed path, which might be lower, came to nothing in DFT.", "Its reaction energy is that of a lower form of the product, to which no way was calculated."]}}, "notes_on_the_results": {"doubts": ["The bound molecule has a bond far longer than in the gas (W–C, by 26%), so it's only loosely called whole."]}}, "SiO₂": {"cell": "1.45 nm², 101 atoms before the gas, 1×1 k-points and 540 eV", "whole_molecule": {"held_by": "2 hydrogen bonds between its O and the face's H", "shortest_distances_Å": {"its O to the face's H": 1.9}, "bader_charge_of_the_bound_molecule_e": 0.0, "binding_energy_eV": {"r²SCAN+rVV10": -0.77, "rev-vdW-DF2": -0.64, "optB88-vdW": -0.96, "HSE06-D3(BJ)": -0.91, "ωB97M-V": -0.79, "spread": "0.32 eV (42%)"}, "vibrations": "calculated", "desorption": {"log10_prefactor_per_second_at_250_C": 17.7, "log10_rate_constant_per_second": {"r²SCAN+rVV10": [9.9, 11.4, 12.4], "rev-vdW-DF2": [11.3, 12.5, "at once"], "optB88-vdW": [7.5, 9.5, 10.8], "HSE06-D3(BJ)": [8.1, 9.9, 11.2], "ωB97M-V": [9.5, 11.1, 12.1], "spread": [3.8, 3.0, null]}}}, "fastest_reaction_by_r²SCAN+rVV10_at_250_C": {"equation": "W(CO)₆ → W(CO)₅* + CO", "sort": "loss of its CO to the gas", "lengths_at_its_top_Å": {"W–C, parting": 2.97, "W–O, forming": 2.84}, "reaction_energy_with_the_by_product_in_the_gas_eV": {"r²SCAN+rVV10": 0.41, "rev-vdW-DF2": 0.54, "optB88-vdW": 0.19, "HSE06-D3(BJ)": 0.28, "ωB97M-V": 0.17, "spread": "0.37 eV (90%)"}, "desorption_barrier_of_the_by_product_eV": {"r²SCAN+rVV10": 0.11, "rev-vdW-DF2": 0.09, "optB88-vdW": 0.13, "HSE06-D3(BJ)": 0.12, "ωB97M-V": 0.11, "spread": "0.04 eV (36%)"}, "vibrations": "calculated", "log10_prefactor_per_second_at_250_C": 13.2}}}, "inhibitor_on_the_clean_surfaces": {"W(110)": {"cell": "1.13 nm², 64 atoms before the gas, 3×3 k-points and 510 eV", "whole_molecule": {"held_by": "10 bonds between its C and the face's W and 1 bond between its N and the face's W", "shortest_distances_Å": {"its C to the face's W": 2.19, "its N to the face's W": 2.28}, "its_most_stretched_bond": "C–C, by 6%", "bader_charge_of_the_bound_molecule_e": -1.12, "binding_energy_eV": {"r²SCAN+rVV10": -3.68, "rev-vdW-DF2": -3.2, "optB88-vdW": -2.91, "spread": "0.77 eV (21%)"}, "vibrations": "calculated", "desorption": {"log10_prefactor_per_second_at_250_C": 19.5, "log10_rate_constant_per_second": {"r²SCAN+rVV10": [-24.6, -16.1, -10.4], "rev-vdW-DF2": [-18.8, -11.5, -6.5], "optB88-vdW": [-15.3, -8.7, -4.2], "spread": [9.3, 7.4, 6.2]}}}, "fastest_reaction_by_r²SCAN+rVV10_at_250_C": {"equation": "aniline → NHPh* + H*, by N–H scission", "doubts": ["Some of these results are doubtful; see the notes after them."], "sort": "scission of its N–H bond", "lengths_at_its_top_Å": {"N–H, parting": 1.38}, "bader_charge_of_the_gas's_atoms_at_its_end_e": -1.82, "vibrations": "calculated", "log10_prefactor_per_second_at_250_C": 13.5, "notes_on_the_results": {"doubts": ["By r²SCAN+rVV10 at 250 °C its H could return within a second, so its rate holds only if that H is carried off.", "Its reaction energy is that of a lower form of the product, to which no way was calculated."]}}, "other_reactions": [{"equation": "aniline → C₆H₆N* + H*, by C–H scission"}]}, "SiO₂": {"cell": "1.45 nm², 101 atoms before the gas, 1×1 k-points and 540 eV", "whole_molecule": {"held_by": "1 hydrogen bond between its N and the face's H", "shortest_distances_Å": {"its N to the face's H": 1.73}, "bader_charge_of_the_bound_molecule_e": 0.11, "binding_energy_eV": {"r²SCAN+rVV10": -1.13, "rev-vdW-DF2": -1.03, "optB88-vdW": -1.3, "HSE06-D3(BJ)": -1.16, "ωB97M-V": -1.17, "spread": "0.27 eV (24%)"}, "vibrations": "calculated", "desorption": {"log10_prefactor_per_second_at_250_C": 17.4, "log10_rate_constant_per_second": {"r²SCAN+rVV10": [5.1, 7.5, 9.0], "rev-vdW-DF2": [6.3, 8.5, 9.9], "optB88-vdW": [3.1, 5.8, 7.7], "HSE06-D3(BJ)": [4.7, 7.2, 8.8], "ωB97M-V": [4.7, 7.1, 8.7], "spread": [3.2, 2.7, 2.2]}}}, "fastest_reaction_by_r²SCAN+rVV10_at_250_C": {"equation": "OH* + aniline → NHPh* + H₂O", "doubts": ["Some of these results are doubtful; see the notes after them."], "sort": "condensation of its N–H with the face's O–H group", "lengths_at_its_top_Å": {"N–H, parting": 1.34, "O–H, parting": 1.34, "Si–N, forming": 1.85, "H–O, forming": 1.18}, "desorption_barrier_of_the_by_product_eV": {"r²SCAN+rVV10": 0.5, "rev-vdW-DF2": 0.38, "optB88-vdW": 0.46, "HSE06-D3(BJ)": 0.39, "ωB97M-V": 0.47, "spread": "0.12 eV (24%)"}, "vibrations": "calculated", "log10_prefactor_per_second_at_250_C": 11.8, "notes_on_the_results": {"doubts": ["An approximate top stands in for its transition state, so its rate is rough.", "Its top is a saddle that a separate search of ours found, and wasn't converged again here."]}}, "other_reactions": [{"equation": "aniline → NHPh* + H*, by N–H scission, opening one of the face's Si–O bonds", "r²SCAN+rVV10": {"reaction_energy_eV": -0.46}, "notes_on_the_results": {"doubts": ["At 250 °C its product mostly falls back."]}}]}}, "inhibitor_layers": {"W(110)": {"form": "a layer of C₆H₆N from aniline, held by N–W and C–W bonds (aniline → C₆H₆N* + ½ H₂)", "molecules_in_the_cell": 4, "molecules_per_nm2": 2.7, "height_Å": 3.5, "bonds_to_the_face": {"N–W": {"for_each_molecule": 2.0, "mean_Å": 2.21}, "C–W": {"for_each_molecule": 6.0, "mean_Å": 2.4}}, "share_of_the_face_hidden_from_above": 0.9, "widest_opening_from_above_Å": 1.9, "widest_opening_with_one_missing_Å": 4.2, "energy_of_adding_the_first_eV": {"r²SCAN+rVV10": -3.16, "rev-vdW-DF2": -2.84, "optB88-vdW": -2.62, "spread": "0.54 eV (17%)"}, "loss_by_H₂": {"equation": "C₆H₆N* + H₂ → aniline + H*", "doubts": ["Some of these results are doubtful; see the notes after them."], "note": "In r²SCAN+rVV10 its top is crossed far faster than this, and the rate is set by the escape of what leaves.", "reaction_energy_with_the_by_product_in_the_gas_eV": {"rev-vdW-DF2": 1.9, "optB88-vdW": 1.74}, "vibrations": "calculated", "notes_on_the_results": {"doubts": ["Its path passes through a minimum at -1.43 eV in r²SCAN+rVV10, and its rate includes the wait there, with another state's vibrations standing in for that minimum's.", "The layer is crowded, in that its weakest molecule gains 1.6 eV less than a lone one in r²SCAN+rVV10. Any one molecule's loss can relieve that, so a fast loss may only thin the layer."]}}}, "SiO₂": {"form": "a layer of C₆H₆N from aniline, held by N–Si bonds, in place of some of the face's OH (aniline + OH* → C₆H₆N* + H₂O)", "molecules_in_the_cell": 5, "molecules_per_nm2": 3.4, "height_Å": 3.9, "bonds_to_the_face": {"N–Si": {"mean_Å": 1.7}}, "hydrogen_bonds": {"the face's O–H to its N": {"for_each_molecule": 0.2, "mean_Å": 1.78}, "its N–H to the face's O": {"for_each_molecule": 0.2, "mean_Å": 2.17}}, "share_of_the_face_hidden_from_above": 0.81, "widest_opening_from_above_Å": 3.2, "widest_opening_with_one_missing_Å": 4.3, "energy_of_adding_the_first_eV": {"r²SCAN+rVV10": 0.11, "rev-vdW-DF2": 0.12, "optB88-vdW": -0.07, "HSE06-D3(BJ)": -0.05, "ωB97M-V": 0.0, "spread": "0.19 eV (173%)"}, "notes_on_the_results": {"doubts": ["By r²SCAN+rVV10 this form wouldn't be taken up in 100 s at 100 Pa and then stay for a second, between 100 and 300 °C, so the layer may not form.", "At 200 °C, with the inhibitor at 100 Pa and what it gives off at 0.1 Pa, this layer's free energy is about 0.4 eV a cell above that of a layer of 1 molecule, by r²SCAN+rVV10 and a lone molecule's thermal terms. So it would fill only with more of the inhibitor, or less of that gas."]}}}, "precursor_on_a_full_layer": {"SiO₂": "It wasn't calculated, since this layer isn't shown to stay at any of these temperatures, by any of the methods."}, "precursor_on_a_layer_with_one_molecule_missing": {"W(110)": {"cell": "1.48 nm², with 123 atoms in the slab and its layer, 2×2 k-points and a cutoff of 540 eV", "not_searched": ["No attack on the inhibitor was searched, since none of the usual sorts suits it and this precursor."], "whole_molecule": {"held_by": "bonding of its O to the face's W", "shortest_distances_Å": {"its O to the face's W": 2.24}, "height_of_its_W_above_the_undisturbed_layer's_highest_heavy_atom_Å": 2.9, "bader_charge_of_the_bound_molecule_e": -0.3, "binding_energy_eV": {"r²SCAN+rVV10": -0.63, "rev-vdW-DF2": -0.49, "optB88-vdW": -0.68, "spread": "0.19 eV (30%)"}, "vibrations": "estimated", "desorption": {"log10_prefactor_per_second_at_250_C": 17.1, "log10_rate_constant_per_second": {"r²SCAN+rVV10": [9.9, 11.3, 12.2], "rev-vdW-DF2": [11.6, 12.7, "at once"], "optB88-vdW": [9.2, 10.8, 11.8], "spread": [2.4, 1.9, null]}}}}, "SiO₂": "It wasn't calculated, since this layer isn't shown to stay at any of these temperatures, by any of the methods."}, "run_times": {"about": "Measured hours of all the calculations that this pair draws on, most of which other records share. A card is a GPU.", "programs": ["dft", "dft", "PET-MAD-S 1.6.0", "simple-dftd3 1.7"], "r²SCAN+rVV10": {"core_hours": 1502.6}, "rev-vdW-DF2": {"core_hours": 121.31}, "optB88-vdW": {"core_hours": 185.03}, "HSE06-D3(BJ)": {"core_hours": 13.33, "card_hours": 0.09}, "ωB97M-V": {"core_hours": 27.75, "card_hours": 0.17}, "searches, and other runs": {"core_hours": 392.6, "card_hours": 0.23}}}